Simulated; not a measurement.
{"formula": "Cs3Sb2I9", "space_group": "P-3m1", "property": "relaxed structure and ground state", "method": {"name": "LAK", "program": "VASP 6.6.1", "in_general": "The crystal is relaxed with density functional theory in VASP, a plane-wave PAW code, using LAK, a meta-GGA functional, with spin. DFT starts from a learned potential's guess (PET-MAD or PET-OMat) where that lies near the starting structure, and from the starting structure too where the guess goes far. A few collinear magnetic orders are tried wherever a moment survives, and the relaxation keeps the starting symmetry unless such an order lowers it. All this is at 0 K, for perfectly ordered crystals, without zero-point energy, spin–orbit coupling, a Hubbard U or long-range dispersion forces. VASP gives the energies, forces and stresses, and our own optimiser moves the atoms and the cell, with the stress corrected for the finite cutoff.", "caveats": ["Spin–orbit coupling, which is left out, may narrow this gap. In our tests on 207 iodides, pooled over methods from PBE and r²SCAN to hybrids and G₀W₀, it took 0.2 eV off the gap in the median, and up to 0.5."]}, "structure": {"cell": {"a": 8.567, "c": 10.606}, "sites": [["Cs", "1a", 0, 0, 0], ["Cs", "2d", "1/3", "2/3", 0.3242], ["Sb", "2d", "1/3", "2/3", 0.8072], ["I", "3e", 0.5, 0, 0], ["I", "6i", 0.1666, 0.8334, 0.6604]], "relaxed_in": "LAK", "starting_structure": "a measured one from the Crystallography Open Database", "before_relaxation": {"space_group": "P-3m1", "cell": {"a": 8.435, "c": 10.39}, "sites": [["Cs", "1a", 0, 0, 0], ["Cs", "2d", "1/3", "2/3", 0.3257], ["Sb", "2d", "1/3", "2/3", 0.8096], ["I", "3e", 0.5, 0, 0], ["I", "6i", 0.1677, 0.8323, 0.6608]]}}, "values": {"volume_Å3_per_atom": 48.15, "density_g_per_cm3": 4.4, "formation_energy_eV_per_atom": -0.984, "band_gap_eV": 1.62, "least_direct_gap_eV": 1.64, "magnetic_order": "none"}, "measured": ["Measured at an unlisted temperature: a = 8.435 Å and c = 10.390 Å (Zhurnal Strukturnoi Khimii 40, 705, 1999; COD 1520793). The relaxed volume is 5.3% larger. In the measured cell, the relaxed fractional coordinates put every atom within 0.03 Å of its measured place."], "notes_on_the_results": {"notes": ["Relaxed Cs₃Sb₂I₉: space group P-3m1, 14 atoms in the primitive cell, 48.15 Å³ per atom, 4.40 g/cm³", "Neighbours: Cs1 has 12 I (6 at 4.28 and 6 at 4.37 Å) [CsI₁₂ cuboctahedron]. Cs2 has 12 I (3 at 4.24, 6 at 4.29 and 3 at 4.34 Å) [CsI₁₂ cuboctahedron]. Sb has 6 I (3 at 2.92 and 3 at 3.21 Å) [SbI₆ octahedron, angles 84 to 94°]. I1 has 2 Sb at 3.21 Å (180° apart) and 4 Cs (2 at 4.24 and 2 at 4.28 Å). I2 has 1 Sb at 2.92 Å and 4 Cs (2 at 4.29, 1 at 4.34 and 1 at 4.37 Å).", "Formation energy: −0.984 eV per atom, from bcc Cs (space group Im-3m), rhombohedral Sb (space group R-3m) and solid I₂ (space group Cmce).", "Magnetism: no moments survive from a start with parallel spins.", "Band gap (LAK): 1.62 eV, indirect, from a point near k = (0.13, 0.07, 0) to Γ. At their nearest, the two edges' k-points lie 0.15 Å⁻¹ apart. The least direct gap is 1.64 eV, at Γ. Spin–orbit coupling, which is left out, may narrow this gap. In our tests on 207 iodides, pooled over methods from PBE and r²SCAN to hybrids and G₀W₀, it took 0.2 eV off the gap in the median, and up to 0.5. Here k is in the reciprocal axes of the conventional cell."]}, "run_times": {"this_calculation": ["VASP, LAK single point (14 atoms, 9 k-points, spin-polarised, light settings): 3.6 min on 4 vCPUs (AMD EPYC).", "The learned potential PET-OMat, finite-difference Hessian to precondition DFT's relaxation, 2 runs (14 atoms): 8 to 10 s each on 4 vCPUs (AMD EPYC).", "VASP, LAK relaxation, 2 runs (14 atoms): 5.8 min (36 k-points, 3 steps) and 11 min (9 k-points, 8 steps) on 16 vCPUs (AMD EPYC).", "VASP, LAK single point with band energies (14 atoms, 18 k-points, bands at 58 k-points): 7.0 min on 16 vCPUs (Intel Xeon).", "Together these used 6.7 vCPU-hours."]}}